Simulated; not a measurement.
{"formula": "Cs2PaSI5", "space_group": "I4mm", "property": "refractive index and optical absorption", "method": {"name": "r²SCAN with spin–orbit coupling, by independent particles, with the shift that would give HSE06's gap without the coupling, and without excitons, local fields or phonons", "program": "dft", "known_error": "In our tests it missed 15 measured gaps of compounds of Tl, Pb or Bi by 0.4 eV on average, mostly too low, and eight refractive indices were 4% too high."}, "notes": ["Each transition is smeared by 0.1 eV, which limits how well an onset is placed.", "r²SCAN misplaces the f levels of Pa, so the transitions from or to them are unreliable.", "The remaining notes are on the crystal's structure and ground state.", "Few compounds of Pa have been made, so a missing competing phase is likelier than usual.", "Where empty 5f levels set the gap, that in r²SCAN+rVV10 can be far narrower than a hybrid functional's, and we haven't tested it against measurement.", "With spin–orbit coupling a gap in r²SCAN+rVV10 is usually too narrow, so it needn't be nearer the real one than the gap without."], "values": {"refractive_index_at_long_wavelengths": 2.01, "electronic_permittivity": 4.04, "refractive_index_at_589_nm": 2.12, "refractive_index_at_589_nm_by_polarisation": {"across c": 2.11, "along c": 2.13}, "birefringence_at_long_wavelengths": 0.03, "birefringence_at_589_nm": 0.028, "abbe_number": null, "onset_of_direct_absorption_at_1_per_μm_eV": 2.73, "onset_above_band_gap_eV": 0.14, "onset_of_direct_absorption_at_10_per_μm_eV": 3.47, "direct_absorption_at_589_nm_per_μm": 0, "efficiency_of_an_ideal_solar_cell_0.5_μm_thick_by_direct_absorption_percent": 7.8}, "structure": {"cell": {"a": 8.274, "c": 11.433}, "sites": [["Cs", "4b", 0, 0.5, 0], ["Pa", "2a", 0, 0, 0.2323], ["S", "2a", 0, 0, 0.0234], ["I", "2a", 0, 0, 0.4973], ["I", "8c", 0.2437, 0.2437, 0.7511]], "relaxed_in": "r²SCAN+rVV10", "starting_structure": "a calculated one from the Alexandria database"}, "ground_state": {"method": "r²SCAN+rVV10", "program": "dft", "energy_above_hull_meV_per_atom": 12, "magnetic_order": "none"}, "notes_on_the_results": {"notes": ["Every transition is moved up by 1.08 eV, which without the coupling would make the least direct gap 2.94 eV, as in HSE06. The coupling narrows r²SCAN's least direct gap by 0.27 eV, to 1.60 eV, which the shift makes 2.67 eV. It narrows r²SCAN's band gap by 0.29 eV, and the same change turns the 2.88 eV in HSE06 into 2.59 eV.", "The polarisations' onsets lie close together: their spread, from where one reaches 1 per μm to where all do, is 0.02 eV.", "Up to 10 eV, the mean ε₂, smoothed by 0.1 eV, has peaks of 2.3 at 4.0 eV, 3.8 at 6.2 eV and 5.0 at 8.9 eV.", "The mean index rises by 0.1158 from 656 to 486 nm, for an Abbe number of 9.6, which doesn't count, since the crystal absorbs at or near those wavelengths.", "Sunlight (AM1.5G) offers 5.1 mA/cm² above the band gap of 2.59 eV, of which a film 500 nm thick on a mirror, with no reflection at its front, absorbs 3.7 by direct transitions. With only the radiative loss of a perfect absorber with that gap, a film's efficiency would be 7.8%.", "Without the coupling, by the same functional and shift, absorption would reach 1 per μm at 3.06 eV, which is 0.18 eV above its band gap of 2.88 eV; the index at 589 nm would be 2.11; the Abbe number would be 11.7; a film's efficiency would be 3.9%."]}, "run_times": {"this_property": ["r²SCAN single point, 2 runs (9 atoms): 6 s (3×3×3 k-mesh) and 11 s (5×5×5 k-mesh) on 4 vCPUs (AMD EPYC).", "r²SCAN single point with band energies, 2 runs (9 atoms, 3×3×3 k-mesh): 7 s (bands at 3 k-points) and 14 s (bands at 37 k-points) on 4 vCPUs (AMD EPYC).", "HSE06 single point with band energies (9 atoms, 3×3×3 k-mesh, bands at 4 k-points): 2.1 min on 16 vCPUs (Intel Xeon).", "r²SCAN+SOC single point with band energies (9 atoms, 3×3×3 k-mesh, with a search for the band edges over many further k-points): 25 s on 16 vCPUs (Intel Xeon).", "r²SCAN+SOC single point with independent-particle optics (9 atoms, 75 k-points, 4,800-point k-mesh for the optics, 154 empty bands): 71 min on 32 vCPUs (Intel Xeon).", "r²SCAN single point with independent-particle optics (9 atoms, 75 k-points, 4,800-point k-mesh for the optics, 138 bands): 99 s on 16 vCPUs (AMD EPYC).", "r²SCAN single point with independent-particle optics (9 atoms, 75 k-points, 138 bands, k·p interpolation between the k-points): 56 s on 4 vCPUs (AMD EPYC).", "Together these used 39 vCPU-hours."]}}